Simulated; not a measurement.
{"formula": "Y2Ni3Rh", "space_group": "R-3m", "property": "Bader charges", "method": {"name": "r²SCAN, with Bader's analysis of the density", "program": "our DFT code", "known_error": "In our tests on over 100 crystals, our DFT code's and VASP's mean charges of an element differed by 0.01 e in the median, and by about 0.3 e at most, in perchlorates, where our DFT code's match a calculation with all the electrons."}, "notes": ["A Bader charge is not an oxidation state: in a salt it's usually smaller, and in an alloy it also counts how the atoms share the space.", "Our own script averages the atoms' charges, and gives any maximum of the density on a bond between two like atoms of a non-metal or metalloid to those atoms.", "Electrons between the atoms, as in an electride, count as an atom's unless the density has a maximum there."], "values": {"mean_charges_e": {"Y": 1.53, "Ni": -0.62, "Rh": -1.2}, "mean_basin_volumes_Å3": {"Y": 14.5, "Ni": 15.1, "Rh": 19.9}}, "structure": {"cell": {"a": 5.027, "c": 12.917}, "sites": [["Y", "6c", 0, 0, 0.3776], ["Ni", "9d", 0.5, 0, 0.5], ["Rh", "3a", 0, 0, 0]], "relaxed_in": "r²SCAN", "starting_structure": "a calculated one from the Alexandria database"}, "ground_state": {"method": "r²SCAN", "program": "our DFT code", "energy_above_hull_meV_per_atom": 36, "magnetic_order": "none"}, "run_times": {"this_property": ["Our DFT code, r²SCAN single point with Bader charges (6 atoms, 1,024 k-points): 19 s on 4 vCPUs (AMD EPYC)."]}}